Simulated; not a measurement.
{"formula": "C14H11N3S", "space_group": "C2", "property": "effective masses", "method": {"name": "r²SCAN+rVV10 without spin–orbit coupling or phonons, as the bare bands' conductivity masses, averaged over each edge's carriers at 300 K", "program": "The DFT code and BoltzTraP2 26.3.1"}, "notes": ["A carrier's mass is the harmonic mean over directions.", "The distance to the next band is the least at one k-point, among the states within 0.1 eV of the edge.", "A density-of-states mass gives the effective density of states at 300 K, and can lie under the conductivity mass where a band isn't parabolic.", "Values are capped at 50 mₑ. A heavier mass is only rough, and the interpolation's noise can make it far too light.", "Coordinates of k are in the reciprocal axes of the conventional cell.", "The remaining notes are on the crystal's structure and ground state.", "In a crystal of molecules, the gap in r²SCAN+rVV10 was typically 35 to 45% narrower than by G₀W₀ in our tests."], "structure": {"cell": {"a": 20.211, "b": 5.584, "c": 11.859, "beta": 120.9}, "sites": [["C", "4c", 0.0139, 0, 0.2431], ["C", "4c", 0.0869, 0.3212, 0.8168], ["C", "4c", 0.0873, 0.386, 0.7033], ["C", "4c", 0.1076, 0.5402, 0.3095], ["C", "4c", 0.1173, 0.3321, 0.0277], ["C", "4c", 0.1161, 0.7498, 0.2542], ["C", "4c", 0.1324, 0.446, 0.936], ["C", "4c", 0.1331, 0.5787, 0.713], ["C", "4c", 0.1688, 0.3815, 0.3724], ["C", "4c", 0.1784, 0.704, 0.8309], ["C", "4c", 0.1787, 0.639, 0.9437], ["C", "4c", 0.1855, 0.7967, 0.2596], ["C", "4c", 0.2388, 0.4297, 0.3807], ["C", "4c", 0.2465, 0.6363, 0.323], ["H", "4c", 0.0465, 0.9914, 0.106], ["H", "4c", 0.0533, 0.291, 0.6119], ["H", "4c", 0.0536, 0.5042, 0.3045], ["H", "4c", 0.1329, 0.6348, 0.6253], ["H", "4c", 0.1416, 0.3703, 0.1308], ["H", "4c", 0.1615, 0.2196, 0.4151], ["H", "4c", 0.192, 0.9596, 0.2165], ["H", "4c", 0.2128, 0.8544, 0.8328], ["H", "4c", 0.2132, 0.7356, 0.0351], ["H", "4c", 0.1991, 0.1762, 0.6704], ["H", "4c", 0.2129, 0.8085, 0.5665], ["N", "4c", 0.0471, 0.1479, 0.8433], ["N", "4c", 0.0545, 0.9137, 0.1903], ["N", "4c", 0.0672, 0.1583, 0.9731], ["S", "4c", 0.0331, 0.951, 0.3948]], "relaxed_in": "r²SCAN+rVV10", "starting_structure": "a measured one from the Crystallography Open Database"}, "values": {"electron_mass_mₑ": 5.2, "electron_masses_by_direction_mₑ": {"along b": 3.6, "at 2° from a": 4.0, "at 2° from the normal to the ab plane": 18}, "electron_density_of_states_mass_mₑ": 4.0, "effective_density_of_conduction_states_at_300_K_per_cm3": 2e+20, "conduction_bottom_at": "zone-boundary point k = (1, 0, 0)", "distance_to_the_next_conduction_band_eV": 0.02, "hole_mass_mₑ": 38, "hole_masses_by_direction_mₑ": {"along b": 25, "at 11° from a": 32, "at 11° from the normal to the ab plane": "over 50"}, "hole_density_of_states_mass_mₑ": 13, "effective_density_of_valence_states_at_300_K_per_cm3": 1.2e+21, "valence_top_at": "near k = (0, 0.4, 0)", "distance_to_the_next_valence_band_eV": 0.16}, "ground_state": {"method": "r²SCAN+rVV10", "program": "dft", "energy_above_hull_meV_per_atom": 230, "magnetic_order": "none"}, "notes_on_the_results": {"notes": ["Holes, whose edge lies at a point near k = (0, 0.4, 0): 25.3 mₑ along b, 31.8 at 11° from a and 120 at 11° from the normal to the ab plane, with a harmonic mean of 37.9. Their density-of-states mass, with all bands and valleys, is 13.1 mₑ. At the edge's own wavevector, the next band lies 0.20 eV lower. Among the states within 0.1 eV of the edge, that vertical distance falls to about 0.16 eV."], "on_the_method": {"known_error": "We have no test on crystals of molecules or on bands as narrow as its electrons' and holes', whose masses depend strongly on the functional, and whose real carriers often hop as small polarons."}}, "run_times": {"this_property": ["r²SCAN+rVV10 single point with band energies, 6 runs (58 atoms, 24 k-points): from 12 s (bands at 12 k-points) to 2.4 min (bands at 320 k-points) on 16 vCPUs (Intel Xeon), summing to 6.1 min.", "BoltzTraP2, band interpolation and Boltzmann transport (58 atoms, 6 bands, 146 irreducible k-points): 3 s on 4 vCPUs (AMD EPYC).", "Together these used 98 vCPU-minutes."]}}